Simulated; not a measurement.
{"formula": "Hf2Co5GaB2", "space_group": "P4/mbm", "property": "magnetic moments under pressure", "method": {"name": "r²SCAN, from cells of slightly less and more volume with the shape and atoms relaxed, at 0 K", "program": "dft", "known_error": "In our tests of r²SCAN on three strongly magnetic metals, the net moment's fall with pressure was within 12% of the measured one in two of them, but three times too small in YFe₂, and in 29 crystals whose d ln m/d ln V was 1 or more, another meta-GGA found no magnetic order in half, and typically differed by a factor of two in the rest."}, "notes": ["The values leave out spin–orbit coupling.", "The remaining notes are on the crystal's structure and ground state.", "r²SCAN puts the magnetic metals Cr, Fe and Co too low in energy beside many of their compounds, so one that has been made can seem unstable, most of all where that element is among its competing phases."], "caution": "The crystal's structure or ground state is in some doubt; see the notes after the results.", "structure": {"cell": {"a": 8.613, "c": 3.034}, "sites": [["Hf", "4g", 0.1769, 0.6769, 0], ["Co", "2c", 0, 0.5, 0.5], ["Co", "8j", 0.0684, 0.223, 0.5], ["Ga", "2a", 0, 0, 0], ["B", "4g", 0.381, 0.881, 0]], "relaxed_in": "r²SCAN", "starting_structure": "a calculated one from the Alexandria database"}, "values": {"log_moment_slope_with_log_volume": 9.97, "hydrostatic_bulk_modulus_GPa": 213}, "ground_state": {"method": "r²SCAN", "program": "dft", "energy_above_hull_meV_per_atom": 2, "magnetic_order": "antiferromagnetic", "kind_of_order_is_decided_in_this_method": false}, "notes_on_the_results": {"notes": ["With 2% less and more volume (steps of 0.02 in ln V), and the shape and atoms relaxed, in the same magnetic order, the pressure changes by +4.45 and −4.06 GPa, which is a bulk modulus of 213 GPa. Each 1% of volume changes a by 0.41% and c by 0.18%.", "The integral of the spin density's size, which is 0.26 μB per atom, changes by −21.05% when squeezed and by +18.85% when stretched, so d ln m/d ln V is 9.97.", "The remaining notes are on the crystal's structure and ground state.", "The magnetic order is undecided, since the lowest states are too close to rank with confidence. DFT often gives a metal weak moments that the real one lacks, so this one's may not be real."]}, "run_times": {"this_property": ["r²SCAN relaxation in a fixed cell, 7 runs (40 atoms, 200 k-points, spin-polarised): from 2.7 min (2 steps) to 8.3 min (4 steps) on 16 vCPUs (Intel Xeon), summing to 30 min."]}}